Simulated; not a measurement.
{"formula": "UHSeBr", "space_group": "R3m", "property": "band gap", "method": {"name": "HSE06, without phonons or spin–orbit coupling", "program": "dft", "known_error": "We have no test on such magnets, and in our tests on four magnetic dioxides of actinides HSE06 missed the measured gap by 0.3 eV on average."}, "notes": ["The least direct gap is taken within one spin.", "HSE06's band edges were sought on its k-mesh, at points where the ground state's bands lie at or near their edges, and where its own levels pointed to a narrower gap. So a place that symmetry doesn't fix is usually taken from those bands, and is only rough.", "Spin–orbit coupling, which is left out, splits a partly filled f shell, and may change this gap markedly.", "Coordinates of k are in the reciprocal axes of the conventional cell.", "The remaining notes are on the crystal's structure and ground state.", "A partly filled 5f shell has several states in r²SCAN, and a calculation can end in one that is up to 0.1 eV per atom above the lowest, with another gap and another ranking of the magnetic orders.", "The ground state's moments on uranium are the spins alone, without the orbital moments that spin–orbit coupling brings. The real moments on uranium, and their order, may be quite different, or they may vanish.", "r²SCAN puts the filled 5f levels of uranium too high and the empty ones too low, so the real gap may be much wider than r²SCAN's.", "r²SCAN+rVV10 can choose the wrong magnetic order, or give one to a crystal that really has none."], "caution": "Some of these results are doubtful; see the notes after them.", "values": {"band_gap_eV": 2.02, "gap_type": "indirect", "valence_top_at": "Γ", "conduction_bottom_at": "near k = (0.33, 0.33, 0)", "least_direct_gap_eV": 2.38, "least_direct_gap_at": "near k = (0.11, 0.11, 0)", "band_gap_with_spin_orbit_eV": null}, "structure": {"cell": {"a": 3.854, "c": 20.596}, "sites": [["U", "3a", 0, 0, 0], ["H", "3a", 0, 0, 0.3384], ["Se", "3a", 0, 0, 0.5813], ["Br", "3a", 0, 0, 0.7628]], "relaxed_in": "r²SCAN+rVV10", "starting_structure": "a calculated one from the Alexandria database"}, "ground_state": {"method": "r²SCAN+rVV10", "program": "dft", "energy_above_hull_meV_per_atom": 64, "band_gap_eV": 0.15, "band_gap_with_spin_orbit_eV": 0.12, "magnetic_order": "ferromagnetic", "kind_of_order_is_decided_in_this_method": false}, "notes_on_the_results": {"notes": ["Both edges belong to the majority spin.", "HSE06's state is the lower of two that were found with the d or f orbitals filled differently, by 41 meV per atom.", "HSE06 with spin–orbit coupling isn't set up here for magnets. The change that the coupling makes in r²SCAN+rVV10 would leave a gap of 2.00 eV, but what it does to this partly filled shell there needn't hold in HSE06.", "The remaining notes are on the crystal's structure and ground state.", "The magnetic order is undecided, since the lowest states are too close to rank with confidence."]}, "run_times": {"this_property": ["HSE06 single point with band energies, 2 runs (4 atoms, 81 k-points, bands at 5 k-points, spin-polarised): 51 s to 1.9 min each on 16 vCPUs (AMD EPYC).", "PBEsol+U single point, 4 runs (4 atoms, 32 k-points, spin-polarised): 4 to 28 s each on 4 vCPUs (AMD EPYC), summing to 47 s.", "PBEsol+U search for the lowest filling of the orbitals (4 atoms, 32 k-points, spin-polarised, light settings): 34 s on 4 vCPUs (AMD EPYC).", "Together these used 50 vCPU-minutes."]}}